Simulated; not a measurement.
{"formula": "SrYAuSe2S", "space_group": "Cmcm", "property": "spin–orbit splittings at the band edges", "method": {"name": "r²SCAN with spin–orbit coupling", "program": "dft", "known_error": "In our tests on 11 semiconductors with no atom heavier than tellurium, r²SCAN's split-off energies were typically 5% under the measured ones (in Carrier and Wei, arXiv:cond-mat/0403409), while its gaps are usually too narrow, and its spin splittings have had only one test against measurement (Sakano et al., arXiv:1205.3005)."}, "notes": ["The bands, and so the gap, were made self-consistent with spin–orbit coupling, with no atom moved.", "The crystal has an inversion, which with time reversal keeps every level twofold, so no band's spins are split.", "The remaining notes are on the crystal's structure and ground state.", "The gap in r²SCAN is typically 20 to 30% too narrow, by our tests."], "structure": {"cell": {"a": 4.121, "b": 13.642, "c": 10.404}, "sites": [["Sr", "4c", 0, 0.2554, 0.25], ["Y", "4a", 0, 0, 0], ["Au", "4c", 0, 0.5279, 0.25], ["Se", "8f", 0, 0.3551, 0.5541], ["S", "4c", 0, 0.9169, 0.25]], "relaxed_in": "r²SCAN", "starting_structure": "a calculated one from the Open Quantum Materials Database"}, "values": {"r²SCAN_gap_without_the_coupling_eV": 1.59, "r²SCAN_gap_with_the_coupling_eV": 1.54, "valence_top_at": "Γ", "conduction_bottom_at": "Γ", "valence_spin_splitting_meV": 0, "valence_spin_splitting_coefficient_α_eV_Å": 0, "conduction_spin_splitting_meV": 0, "conduction_spin_splitting_coefficient_α_eV_Å": 0}, "ground_state": {"method": "r²SCAN", "program": "dft", "energy_above_hull_meV_per_atom": 73, "magnetic_order": "none"}, "notes_on_the_results": {"notes": ["Without the coupling, neither edge is a threefold level that lies clear of the other bands, so no split-off energy is given."]}, "run_times": {"this_property": ["r²SCAN+SOC single point with band energies (12 atoms, 48 k-points, with a search for the band edges over many further k-points): 19 s on 16 vCPUs (AMD EPYC)."]}}